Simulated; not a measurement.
{"formula": "Sc2IrZn", "space_group": "P4/mmm", "property": "optical response and colour of a metal", "method": {"name": "r²SCAN", "program": "dft", "known_error": "In our tests on 21 metals, its reflectance near 633 nm missed the measured one by 4 percentage points in the median, but by 19 to 28 in copper, TiN and AuAl₂, and in an earlier test by 38 in VN."}, "notes": ["The spectrum is that of independent particles, without local fields or spin–orbit coupling. The free electrons' damping isn't calculated, but taken as 0.1 eV. The transitions between bands are smeared by 0.1 eV, and their lifetimes, which would smooth peaks and dips, are left out.", "A reflectance is a flat surface's at normal incidence, and the colour is that of its mirror reflection in daylight. They and ε are means over polarisations. The film is free-standing and has that mean ε, and the sunlight is AM1.5G. The sphere is far smaller than the wavelength, and a value for a range is a mean over photon energy.", "The lowest plasmon is taken as the first energy at which ε₁ rises through zero with an ε₂ under 2, or under 5 if that zero is sharp. The strongest peak of energy loss can lie far higher. Over 8 eV ε₁ often grazes zero, so the plasmon can be many eV wide, and another zero could have counted. Its energy hasn't been tested against measurement."], "caution": "The crystal's structure or ground state is in some doubt; see the notes after the results.", "values": {"unscreened_plasma_energy_of_free_electrons_eV": 4.49, "least_unscreened_plasma_energy_over_polarisations_eV": 4.04, "polarisation_of_plasmon_and_onset": "across c", "lowest_plasmon_eV": 14.1, "interband_onset_eV": null, "reflectance_percent": {"450 nm": 46, "550 nm": 45, "633 nm": 46, "650 nm": 47}, "permittivity_at_633_nm": {"ε1": 1.9, "ε2": 14}, "interband_ε2": {"0.5 eV": 61, "0.75 eV": 38, "1 eV": 21, "1.25 eV": 21, "1.5 eV": 21, "2 eV": 14, "3 eV": 11, "5 eV": 12}, "colour_CIELAB": {"L*": 74, "a*": 1, "b*": 0, "C*": 1}, "sunlight_absorbed_by_an_opaque_piece_percent": 45, "daylight_through_a_10_nm_film_percent": 30, "width_of_hyperbolic_range_eV": 0.0, "absorption_of_a_small_sphere_in_water_um2_per_um3": {"400 to 700 nm": 17, "700 to 1350 nm": 7.1}, "mean_interband_ε2_from_800_to_2500_nm": 29}, "structure": {"cell": {"a": 4.639, "c": 3.215}, "sites": [["Sc", "2e", 0, 0.5, 0.5], ["Ir", "1a", 0, 0, 0], ["Zn", "1c", 0.5, 0.5, 0]], "relaxed_in": "r²SCAN", "starting_structure": "a calculated one from the Open Quantum Materials Database"}, "ground_state": {"method": "r²SCAN", "program": "dft", "energy_above_hull_meV_per_atom": 19, "magnetic_order": "none"}, "notes_on_the_results": {"notes": ["The free electrons' plasma energy is 4.49 eV (4.7 across c and 4.0 along c). The plasmon is given for light polarised across c, where the crystal conducts best. That polarisation's ε₁ first rises through zero at 1.74 eV, but with an ε₂ of 13 that is too damped to count as a plasmon. The lowest zero that is sharp, or has little loss, is the plasmon at 14.10 eV.", "Up to 8 eV, the mean ε₂ of the transitions between bands has a local peak of 14 at 4.5 eV. For light polarised across c, the ε₂ of the transitions between bands is already over 1 at 0.3 eV, the lowest energy that is looked at, so no onset is given. A clear window, in which it stays under 1 just above the plasmon, is looked for only where the plasmon lies under 5 eV.", "At 633 nm, by axis, ε is 3.9 + 15i across c and −2.0 + 12i along c. Depending on the polarisation, it reflects 45% across c and 49% along c, a contrast of 4 points.", "Between 0.5 and 5 eV, a small sphere of it in water absorbs with its most prominent peak at 3.20 eV, where its cross-section for each volume is 31 μm² per μm³ and ε is −0.93 + 8.3i for the polarisation that absorbs most. By 5 eV that cross-section has risen further, to 43. The sphere's plasmon needs ε₁ near −3.5 and a small ε₂.", "From 2.73 eV to 3.25 eV, ε₁ is negative for one polarisation and positive for another, and that is the widest of several such stretches. But to count as hyperbolic it has to be larger in size than ε₂ in both, and no such range is 0.05 eV wide. Within that stretch it comes nearest at 3.08 eV, where ε is −2.3 + 10i across c and 4.3 + 11i along c.", "The remaining notes are on the crystal's structure and ground state.", "Another structure of this formula, one from the Materials Project in space group Fm-3m, lies 13 meV per atom below the crystal."]}, "run_times": {"this_property": ["r²SCAN single point with independent-particle optics (4 atoms, 882 k-points, 441-point k-mesh for the optics, 63 bands, k·p interpolation between the k-points): 44 s on 4 vCPUs (Intel Xeon)."]}}